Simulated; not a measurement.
{"formula": "C11H19ClNNbOSi", "space_group": "P-1", "property": "electric field gradients and quadrupole couplings", "method": {"name": "r²SCAN+rVV10", "program": "dft", "known_error": "In our tests on 74 crystals, 83 quadrupole couplings of various elements lay typically 10% from the measured ones, and within 25% four times in five, though small ones can be far off."}, "notes": ["The gradients are for atoms at rest. Vzz is the tensor's principal value of largest size. A coupling is the size of eQVzz/h, for the isotope's tabulated quadrupole moment Q (Stone, IAEA, INDC(NDS)-0833, 2021). A site's number counts its element's sites in the structure's order.", "Our tests had no ²H, and no ¹⁴N in a molecule. Where water or a CH₃, NH₃ or NH₄ group turns, a measured coupling is an average, and can be far smaller.", "The remaining notes are on the crystal's structure and ground state.", "In a crystal of molecules, the gap in r²SCAN+rVV10 was typically 35 to 45% narrower than by G₀W₀ in our tests."], "caution": "Some of these results are doubtful; see the notes after them.", "values": {"sites": {"N": {"Vzz_1e21_V_per_m2": -2.11, "asymmetry": 0.7, "isotope": "14N", "quadrupole_coupling_size_MHz": 1.04, "highest_NQR_line_MHz": 0.964}, "H1": {"Vzz_1e21_V_per_m2": 2.86, "asymmetry": 0.03, "isotope": "2H", "quadrupole_coupling_size_MHz": 0.198, "highest_NQR_line_MHz": 0.15}, "H2": {"Vzz_1e21_V_per_m2": 2.84, "asymmetry": 0.03, "isotope": "2H", "quadrupole_coupling_size_MHz": 0.196, "highest_NQR_line_MHz": 0.148}, "H3": {"Vzz_1e21_V_per_m2": 2.81, "asymmetry": 0.03, "isotope": "2H", "quadrupole_coupling_size_MHz": 0.194, "highest_NQR_line_MHz": 0.147}, "H4": {"Vzz_1e21_V_per_m2": 2.9, "asymmetry": 0.06, "isotope": "2H", "quadrupole_coupling_size_MHz": 0.201, "highest_NQR_line_MHz": 0.153}, "H5": {"Vzz_1e21_V_per_m2": 2.94, "asymmetry": 0.06, "isotope": "2H", "quadrupole_coupling_size_MHz": 0.203, "highest_NQR_line_MHz": 0.155}, "H6": {"Vzz_1e21_V_per_m2": 2.85, "asymmetry": 0.03, "isotope": "2H", "quadrupole_coupling_size_MHz": 0.197, "highest_NQR_line_MHz": 0.149}, "H7": {"Vzz_1e21_V_per_m2": 2.81, "asymmetry": 0.03, "isotope": "2H", "quadrupole_coupling_size_MHz": 0.194, "highest_NQR_line_MHz": 0.147}, "H8": {"Vzz_1e21_V_per_m2": 2.86, "asymmetry": 0.03, "isotope": "2H", "quadrupole_coupling_size_MHz": 0.198, "highest_NQR_line_MHz": 0.15}, "H9": {"Vzz_1e21_V_per_m2": 2.93, "asymmetry": 0.04, "isotope": "2H", "quadrupole_coupling_size_MHz": 0.203, "highest_NQR_line_MHz": 0.154}, "H10": {"Vzz_1e21_V_per_m2": 2.79, "asymmetry": 0.02, "isotope": "2H", "quadrupole_coupling_size_MHz": 0.193, "highest_NQR_line_MHz": 0.145}, "H11": {"Vzz_1e21_V_per_m2": 2.8, "asymmetry": 0.03, "isotope": "2H", "quadrupole_coupling_size_MHz": 0.194, "highest_NQR_line_MHz": 0.147}, "H12": {"Vzz_1e21_V_per_m2": 2.86, "asymmetry": 0.03, "isotope": "2H", "quadrupole_coupling_size_MHz": 0.197, "highest_NQR_line_MHz": 0.149}, "H13": {"Vzz_1e21_V_per_m2": 2.95, "asymmetry": 0.04, "isotope": "2H", "quadrupole_coupling_size_MHz": 0.204, "highest_NQR_line_MHz": 0.155}, "H14": {"Vzz_1e21_V_per_m2": 2.85, "asymmetry": 0.02, "isotope": "2H", "quadrupole_coupling_size_MHz": 0.197, "highest_NQR_line_MHz": 0.149}, "H15": {"Vzz_1e21_V_per_m2": 2.81, "asymmetry": 0.03, "isotope": "2H", "quadrupole_coupling_size_MHz": 0.194, "highest_NQR_line_MHz": 0.147}, "H16": {"Vzz_1e21_V_per_m2": 2.78, "asymmetry": 0.02, "isotope": "2H", "quadrupole_coupling_size_MHz": 0.192, "highest_NQR_line_MHz": 0.145}, "H17": {"Vzz_1e21_V_per_m2": 2.82, "asymmetry": 0.02, "isotope": "2H", "quadrupole_coupling_size_MHz": 0.195, "highest_NQR_line_MHz": 0.147}, "H18": {"Vzz_1e21_V_per_m2": 2.78, "asymmetry": 0.03, "isotope": "2H", "quadrupole_coupling_size_MHz": 0.192, "highest_NQR_line_MHz": 0.146}, "H19": {"Vzz_1e21_V_per_m2": 2.81, "asymmetry": 0.03, "isotope": "2H", "quadrupole_coupling_size_MHz": 0.194, "highest_NQR_line_MHz": 0.147}, "Nb": {"Vzz_1e21_V_per_m2": 13.1, "asymmetry": 0.83, "isotope": "93Nb", "quadrupole_coupling_size_MHz": 101, "highest_NQR_line_MHz": 15.9}, "Si": {"Vzz_1e21_V_per_m2": 4.07, "asymmetry": 0.53}, "C1": {"Vzz_1e21_V_per_m2": 2.49, "asymmetry": 0.9}, "C2": {"Vzz_1e21_V_per_m2": 2.63, "asymmetry": 0.2}, "C3": {"Vzz_1e21_V_per_m2": 2.02, "asymmetry": 0.21}, "C4": {"Vzz_1e21_V_per_m2": 0.78, "asymmetry": 0.45}, "C5": {"Vzz_1e21_V_per_m2": -1.09, "asymmetry": 0.24}, "C6": {"Vzz_1e21_V_per_m2": 2.55, "asymmetry": 0.25}, "C7": {"Vzz_1e21_V_per_m2": 2.59, "asymmetry": 0.28}, "C8": {"Vzz_1e21_V_per_m2": 2.07, "asymmetry": 0.04}, "C9": {"Vzz_1e21_V_per_m2": -1.15, "asymmetry": 0.17}, "C10": {"Vzz_1e21_V_per_m2": 0.56, "asymmetry": 0.4}, "C11": {"Vzz_1e21_V_per_m2": 0.6, "asymmetry": 0.61}, "O": {"Vzz_1e21_V_per_m2": -6.06, "asymmetry": 0.91, "isotope": "17O", "quadrupole_coupling_size_MHz": 3.75, "highest_NQR_line_MHz": 1.01}, "Cl": {"Vzz_1e21_V_per_m2": 10.2, "asymmetry": 0.58, "Vzz_axis": "towards a neighbouring Nb", "isotope": "35Cl", "quadrupole_coupling_size_MHz": 20.2, "highest_NQR_line_MHz": 10.7}}}, "structure": {"cell": {"a": 7.224, "b": 8.712, "c": 11.519, "alpha": 77.77, "beta": 80.74, "gamma": 82.35}, "sites": [["N", "2i", 0.1602, 0.2509, 0.2121], ["H", "2i", 0.0263, 0.9804, 0.6029], ["H", "2i", 0.06, 0.1349, 0.039], ["H", "2i", 0.0719, -0.0157, 0.168], ["H", "2i", 0.1039, 0.6091, 0.0248], ["H", "2i", 0.189, 0.2741, 0.8326], ["H", "2i", 0.2282, 0.9778, 0.6702], ["H", "2i", 0.2415, 0.9765, 0.0397], ["H", "2i", 0.2508, 0.9834, 0.5147], ["H", "2i", 0.285, 0.5982, 0.3682], ["H", "2i", 0.3133, 0.3401, 0.9878], ["H", "2i", 0.3221, 0.9611, 0.2959], ["H", "2i", 0.3711, 0.4407, 0.546], ["H", "2i", 0.3979, 0.5317, 0.1502], ["H", "2i", 0.4492, 0.2538, 0.6257], ["H", "2i", 0.4681, 0.2874, 0.4675], ["H", "2i", 0.5023, 0.3043, 0.0743], ["H", "2i", 0.4823, 0.174, 0.9798], ["H", "2i", 0.4881, 0.1028, 0.266], ["H", "2i", 0.5069, 0.9597, 0.1744], ["Nb", "2i", 0.0291, 0.4022, 0.2794], ["Si", "2i", 0.1411, 0.2465, 0.5648], ["C", "2i", 0.0076, 0.6866, 0.3036], ["C", "2i", 0.0491, 0.3127, 0.809], ["C", "2i", 0.1042, 0.6243, 0.1156], ["C", "2i", 0.1558, 0.0556, 0.0941], ["C", "2i", 0.1623, 0.0275, 0.5895], ["C", "2i", 0.1996, 0.62, 0.2963], ["C", "2i", 0.2595, 0.5834, 0.1812], ["C", "2i", 0.2815, 0.1489, 0.1427], ["C", "2i", 0.3791, 0.3141, 0.5486], ["C", "2i", 0.402, 0.2482, 0.0398], ["C", "2i", 0.4079, 0.0359, 0.2251], ["O", "2i", 0.0338, 0.3292, 0.4481], ["Cl", "2i", 0.2816, 0.6175, 0.7587]], "relaxed_in": "r²SCAN+rVV10", "starting_structure": "a measured one from the Crystallography Open Database"}, "ground_state": {"method": "r²SCAN+rVV10", "program": "dft", "energy_above_hull_meV_per_atom": 133, "magnetic_order": "none"}, "notes_on_the_results": {"notes": ["By Löwdin's projections, Cl's p orbital along the axis of Vzz holds 1.70 electrons, and the two across it 1.89 each on average. These counts move charge from anions to cations, so they compare only between sites with like neighbours, and to about 0.03 electron. In our tests an imbalance of under 0.2 electron followed the gradient poorly.", "Where the asymmetry is near 1, Vzz's sign and axis say little.", "The remaining notes are on the crystal's structure and ground state.", "Its volume ends 7% smaller than in the measured structure from which it began. The calculation leaves out thermal and zero-point expansion."]}, "run_times": {"this_property": ["r²SCAN+rVV10 single point with electric field gradients (70 atoms, 60 k-points): 31 s on 16 vCPUs (AMD EPYC).", "r²SCAN+rVV10 single point (70 atoms, 60 k-points): 37 s on 16 vCPUs (AMD EPYC).", "Together these used 18 vCPU-minutes."]}}